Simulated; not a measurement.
{"material": "Lu5Si3", "space_group": "P6_3/mcm (193)", "method": "Plane-wave PAW DFT in our DFT code, on a perfect, fully ordered crystal, which may really be disordered, or stable only at another pressure or temperature. The main method, r²SCAN, relaxed it at 0 K within its space group, and searched its primitive cell for a lower electronic or magnetic state. Its Fermi surface is in r²SCAN, PBEsol, LAK (the meta-GGA of Lebeda, Aschebrock and Kümmel), HSE06 and r²SCAN with spin–orbit coupling, all from that structure and any moments, with no further search. Spin–orbit coupling is left out unless it's named. The interpolated bands were cut into sheets at a row of energies, for a thermal mean at 295 K, and Chambers's formula was summed over the electrons' semiclassical orbits on them, without magnetic breakdown. Except in any section on phonons, the scattering isn't calculated. Every state is assumed to have either the same mean free path λ or the same relaxation time, whose size then cancels from the weak-field Hall coefficient. In r²SCAN, PBEsol, LAK, HSE06 and r²SCAN with spin–orbit coupling the sheets are the program's coarser ones, since the run with the usual ones failed. The Hall tensors for assumed scattering in r²SCAN, PBEsol, LAK, HSE06 and r²SCAN with spin–orbit coupling, at 295 K, and any bands' parts of them, come instead from further runs, in which our own code summed the weak-field limit of Chambers's formula over the sheets' triangles, with no orbits. Those sheets were cut at the usual accuracy, though in r²SCAN, PBEsol, LAK, HSE06 and r²SCAN with spin–orbit coupling without the program's optional refinement.", "definitions": "The Hall tensor R is that of E = (R B) × J, and is negative for electrons. Its mean is a third of its trace. The Hall density is 1/|eR|, from that mean, and counts the carriers only for a single round pocket. ρλ is the resistivity times an equal path, and its mean is that of the mean conductivity. The Hall mobility is the size of the mean R over the mean resistivity, so in an anisotropic metal it mixes directions. It's left out where the anisotropy is extreme, or puts it above the mobility for every choice of axes. The ballistic conductance is per area of the named plane. x lies along a, y in the plane of a and b, and z at right angles to both.", "tests": "Our tests, as shares of a Hall tensor's largest component (or of 0.5e-10 m³/C, if that is more), for assumed scattering: in the main method, finer meshes and sheets moved about 4,000 metals' tensors at 0 K by a median 0.3%, about one in 100 by over 10%, and the worst by 56%. Our own sum over the triangles stands in for the orbits where the usual sheets failed, where ρλ differs over tenfold between directions, or where the tensors at 0 and 295 K lie very far apart. In PBEsol, VASP with BoltzTraP2 repeated 131 cells of up to 8 atoms within a median 2.5% for equal paths and 5% for equal times, though a tenth were over about 20% off, and the worst 73%. The finer settings moved the mean transverse magnetoresistance at 100 T nm by a median 0.3% of itself and up to 20%, where it's over 0.001%. HSE06's k-mesh is twice as coarse as the others', and neither it nor the phonons' meshes were tested.", "lab_check": "Our Hall coefficients missed their lab check, which was fixed beforehand for equal paths. In 15 nonmagnetic compounds at room temperature, two of them silicides and none an aluminide, the main method's differed from the measured ones by a median 59%, with one sign wrong, and 5 of 14 elements' signs were wrong too. For equal times the compounds' differed by 57%, with no sign wrong. With the phonons' own scattering they differed by 39%, with no sign wrong, in the 14 that gave a value. Most of the measurements are of films or were read off figures, and three doubtful ones were left out. Other studies of three of our worst misses, which we looked for only afterwards, differ from those used by up to tenfold and lie nearer to ours, so these figures may overstate our errors up to twofold.", "series": ["Crystals in P6_3/mcm with 6 Si and 4+6 X in the primitive cell: Hall coefficients", "Crystals in P6_3/mcm with 4+6 Lu and 6 X in the primitive cell: Hall coefficients"], "doubts": ["Some of these results are doubtful; see the notes after them."], "with_the_phonons'_scattering": "Its phonons weren't calculated, so its stability is unchecked too.", "Hall_coefficient_at_295_K_for_assumed_scattering_1e-10_m3_C": {"r²SCAN": {"equal_mean_free_paths": {"field along a": -4.23, "field along c": -25.7, "mean": -11.4}, "equal_relaxation_times": {"field along a": -15.9, "field along c": -28.5, "mean": -20.1}}, "PBEsol": {"equal_mean_free_paths": {"field along a": -4.02, "field along c": -27.5, "mean": -11.8}, "equal_relaxation_times": {"field along a": -17.5, "field along c": -33.2, "mean": -22.8}}, "LAK": {"equal_mean_free_paths": {"field along a": -5.18, "field along c": -23.4, "mean": -11.3}, "equal_relaxation_times": {"field along a": -15.4, "field along c": -26.1, "mean": -19.0}}, "HSE06": {"equal_mean_free_paths": {"field along a": -5.32, "field along c": -25.3, "mean": -12.0}, "equal_relaxation_times": {"field along a": -14.5, "field along c": -28.0, "mean": -19.0}}, "r²SCAN with spin–orbit coupling": {"equal_mean_free_paths": {"field along a": -4.92, "field along c": -26.6, "mean": -12.1}, "equal_relaxation_times": {"field along a": -18.9, "field along c": -30.8, "mean": -22.9}}}, "its_mean_for_equal_paths": {"sign": "All 5 methods with a value have it negative, though they share that assumption.", "range_across_methods_1e-10_m3_C": 0.8, "as_percent_of_their_mean_size": 6.8}, "from_that_mean": {"r²SCAN": {"sign": "as of electrons", "Hall_density_1e22_per_cm3": 0.548, "Hall_density_per_atom": 0.122, "Hall_mobility_for_each_nm_of_path_cm2_V_s": 3.21}, "PBEsol": {"sign": "as of electrons", "Hall_density_1e22_per_cm3": 0.527, "Hall_density_per_atom": 0.117, "Hall_mobility_for_each_nm_of_path_cm2_V_s": 3.48}, "LAK": {"sign": "as of electrons", "Hall_density_1e22_per_cm3": 0.554, "Hall_density_per_atom": 0.123, "Hall_mobility_for_each_nm_of_path_cm2_V_s": 3.15}, "HSE06": {"sign": "as of electrons", "Hall_density_1e22_per_cm3": 0.521, "Hall_density_per_atom": 0.116, "Hall_mobility_for_each_nm_of_path_cm2_V_s": 3.31}, "r²SCAN with spin–orbit coupling": {"sign": "as of electrons", "Hall_density_1e22_per_cm3": 0.514, "Hall_density_per_atom": 0.114, "Hall_mobility_for_each_nm_of_path_cm2_V_s": 3.25}}, "by_band_in_r²SCAN_for_equal_paths": {"about": "The bands near the Fermi level, upwards in energy, but for those with next to no part. Two that a screw axis sticks together on a face of the zone count as one.", "bands": [{"percent_of_the_conductivity": 0.0, "part_of_the_mean_Hall_coefficient_1e-10_m3_C": 0.006}, {"percent_of_the_conductivity": 81.4, "part_of_the_mean_Hall_coefficient_1e-10_m3_C": -9.75}, {"percent_of_the_conductivity": 18.6, "part_of_the_mean_Hall_coefficient_1e-10_m3_C": -1.65}]}, "magnetoresistance": {"about": "The rise of the resistivity in a field, in % and to no finer than 0.001, for equal paths. It depends only on the field times the path. A mean is over fields and currents along x, y and z. These values have no lab check.", "transverse_mean": {"r²SCAN": {"100 T nm": 1.9, "1000 T nm": 40.0}, "PBEsol": {"100 T nm": 2.1, "1000 T nm": 41.0}, "LAK": {"100 T nm": 2.0, "1000 T nm": 42.0}, "HSE06": {"100 T nm": 1.8, "1000 T nm": 38.0}, "r²SCAN with spin–orbit coupling": {"100 T nm": 2.1, "1000 T nm": 45.0}}, "longitudinal_mean": {"r²SCAN": {"100 T nm": 0.67, "1000 T nm": 12.0}, "PBEsol": {"100 T nm": 0.75, "1000 T nm": 13.0}, "LAK": {"100 T nm": 0.71, "1000 T nm": 13.0}, "HSE06": {"100 T nm": 0.66, "1000 T nm": 12.0}, "r²SCAN with spin–orbit coupling": {"100 T nm": 0.73, "1000 T nm": 12.0}}, "in_r²SCAN_at_100_T_nm": {"field along x": {"current along x": 0.95, "current along y": 2.5, "current along z": 1.3}, "field along y": {"current along x": 2.5, "current along y": 0.94, "current along z": 1.3}, "field along z": {"current along x": 2.0, "current along y": 2.0, "current along z": 0.12}}}, "Fermi_surface": {"r²SCAN": {"rho_lambda_1e-16_ohm_m2": {"along a": 38.7, "along c": 30.4, "mean": 35.5}, "mean_speed_1e5_m_s": 3.26, "ballistic_conductance_1e15_S_m2": {"(0001)": 0.228, "(10-10)": 0.196, "(11-20)": 0.197, "(10-11)": 0.222}}, "PBEsol": {"rho_lambda_1e-16_ohm_m2": {"along a": 36.4, "along c": 30.2, "mean": 34.1}, "mean_speed_1e5_m_s": 3.14, "ballistic_conductance_1e15_S_m2": {"(0001)": 0.231, "(10-10)": 0.207, "(11-20)": 0.207, "(10-11)": 0.229}}, "LAK": {"rho_lambda_1e-16_ohm_m2": {"along a": 38.9, "along c": 30.7, "mean": 35.7}, "mean_speed_1e5_m_s": 3.3, "ballistic_conductance_1e15_S_m2": {"(0001)": 0.227, "(10-10)": 0.195, "(11-20)": 0.196, "(10-11)": 0.22}}, "HSE06": {"rho_lambda_1e-16_ohm_m2": {"along a": 40.2, "along c": 30.2, "mean": 36.2}, "mean_speed_1e5_m_s": 3.71, "ballistic_conductance_1e15_S_m2": {"(0001)": 0.228, "(10-10)": 0.19, "(11-20)": 0.191, "(10-11)": 0.219}}, "r²SCAN with spin–orbit coupling": {"rho_lambda_1e-16_ohm_m2": {"along a": 40.8, "along c": 31.8, "mean": 37.3}, "mean_speed_1e5_m_s": 3.1, "ballistic_conductance_1e15_S_m2": {"(0001)": 0.22, "(10-10)": 0.187, "(11-20)": 0.187, "(10-11)": 0.21}}}, "at_0_K": {"Hall_coefficient_1e-10_m3_C": {"r²SCAN": {"equal_mean_free_paths": {"field along a": -4.51, "field along c": -30.8, "mean": -13.3}, "equal_relaxation_times": {"field along a": -15.7, "field along c": -32.0, "mean": -21.1}}}, "largest_change_of_a_component_with_finer_meshes_and_sheets_in_r²SCAN": {"equal_mean_free_paths": {"1e-10_m3_C": 0.083, "percent_of_the_largest_component": 0.3}, "equal_relaxation_times": {"1e-10_m3_C": 0.034, "percent_of_the_largest_component": 0.1}}}, "copper_calculated_likewise": {"Hall_coefficient_at_295_K_1e-10_m3_C": {"with_the_phonons'_scattering": {"r²SCAN": -0.399, "PBEsol": -0.389, "RPBE": -0.477}, "equal_mean_free_paths": {"r²SCAN": -0.357, "PBEsol": -0.358, "LAK": -0.35, "HSE06": -0.375}, "equal_relaxation_times": {"r²SCAN": -0.452, "PBEsol": -0.453, "LAK": -0.444, "HSE06": -0.472}}, "transverse_magnetoresistance_at_100_T_nm_percent": {"r²SCAN": 0.027, "PBEsol": 0.027, "LAK": 0.027, "HSE06": 0.028}}, "structure_in_r²SCAN": {"conventional_cell": {"lengths_A": [8.1855, 8.1855, 6.1314], "angles_deg": [90.0, 90.0, 120.0]}, "primitive_vectors_A": [[8.1855, 0.0, 0.0], [-4.0928, 7.0889, 0.0], [0.0, 0.0, 6.1314]], "fractional_sites": [["Lu", 0.3333, 0.6667, 0.0], ["Lu", 0.6667, 0.3333, 0.5], ["Lu", 0.6667, 0.3333, 0.0], ["Lu", 0.3333, 0.6667, 0.5], ["Lu", 0.2421, 0.0, 0.25], ["Lu", 0.0, 0.2421, 0.25], ["Lu", 0.7579, 0.7579, 0.25], ["Lu", 0.7579, 0.0, 0.75], ["Lu", 0.0, 0.7579, 0.75], ["Lu", 0.2421, 0.2421, 0.75], ["Si", 0.6056, 0.0, 0.25], ["Si", 0.0, 0.6056, 0.25], ["Si", 0.3944, 0.3944, 0.25], ["Si", 0.3944, 0.0, 0.75], ["Si", 0.0, 0.3944, 0.75], ["Si", 0.6056, 0.6056, 0.75]]}, "notes_on_the_results": {"doubts": ["In HSE06 the program warned of a possible lower state, with a gap or unpaired spins, though true metals can get that warning too. None was searched for."]}, "run_times": ["r²SCAN relaxation of the crystal, with a search for lower electronic states, in our DFT code (16 atoms): 112 s on 32 vCPUs (AMD EPYC).", "r²SCAN Fermi sheets at 295 K, with their orbits in a magnetic field, in our DFT code, in which at least one calculation stopped for want of memory: 538 s on 16 vCPUs (Intel Xeon).", "r²SCAN Fermi sheets at 295 K, with their orbits in a magnetic field, in our DFT code (16 atoms): 50 s on 16 vCPUs (AMD EPYC).", "r²SCAN Fermi sheets at 0 K, with their orbits in a magnetic field, in our DFT code, 2 runs (16 atoms): 60 to 68 s each on 16 vCPUs (AMD EPYC, Intel Xeon).", "PBEsol Fermi sheets at 295 K, with their orbits in a magnetic field, in our DFT code, in which at least one calculation stopped for want of memory: 261 s on 16 vCPUs (Intel Xeon).", "PBEsol Fermi sheets at 295 K, with their orbits in a magnetic field, in our DFT code (16 atoms): 87 s on 16 vCPUs (AMD EPYC).", "LAK Fermi sheets at 295 K, with their orbits in a magnetic field, in our DFT code, in which at least one calculation stopped for want of memory: 183 s on 16 vCPUs (Intel Xeon).", "LAK Fermi sheets at 295 K, with their orbits in a magnetic field, in our DFT code (16 atoms): 123 s on 16 vCPUs (Intel Xeon).", "HSE06 Fermi sheets at 295 K, with their orbits in a magnetic field, in our DFT code, in which at least one calculation stopped for want of memory: 459 s on 16 vCPUs (Intel Xeon).", "HSE06 Fermi sheets at 295 K, with their orbits in a magnetic field, in our DFT code (16 atoms): 78 s on 16 vCPUs (AMD EPYC).", "r²SCAN with spin–orbit coupling Fermi sheets at 295 K, with their orbits in a magnetic field, in our DFT code, in which at least one calculation stopped for want of memory: 422 s on 16 vCPUs (AMD EPYC).", "r²SCAN with spin–orbit coupling Fermi sheets at 295 K, with their orbits in a magnetic field, in our DFT code (16 atoms): 146 s on 16 vCPUs (AMD EPYC 9755).", "r²SCAN Fermi sheets at 295 K, for the sum over their triangles, in our DFT code (16 atoms): 70 s on 16 vCPUs (Intel Xeon).", "PBEsol Fermi sheets at 295 K, for the sum over their triangles, in our DFT code (16 atoms): 72 s on 16 vCPUs (Intel Xeon).", "LAK Fermi sheets at 295 K, for the sum over their triangles, in our DFT code (16 atoms): 162 s on 16 vCPUs (Intel Xeon).", "HSE06 Fermi sheets at 295 K, for the sum over their triangles, in our DFT code (16 atoms): 109 s on 16 vCPUs (AMD EPYC).", "r²SCAN with spin–orbit coupling Fermi sheets at 295 K, for the sum over their triangles, in our DFT code (16 atoms): 187 s on 16 vCPUs (AMD EPYC)."]}